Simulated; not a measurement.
{"formula": "BaY2ZnO5", "space_group": "Pnma", "property": "relaxed structure and ground state", "method": {"name": "r²SCAN0", "program": "dft", "in_general": "The crystal is relaxed with density functional theory in a plane-wave PAW code, using r²SCAN0, a hybrid of r²SCAN with a quarter of exact exchange, with spin. DFT starts from a learned potential's guess (PET-MAD or PET-OMat) where that lies near the starting structure, and from the starting structure too where the guess goes far. A few collinear magnetic orders are tried wherever a moment survives, and the relaxation keeps the starting symmetry unless such an order lowers it. All this is at 0 K, for perfectly ordered crystals, without zero-point energy, spin–orbit coupling, a Hubbard U or long-range dispersion forces. Here r²SCAN relaxes each crystal first and searches its magnetic orders. r²SCAN0 then relaxes it again on a coarser k-mesh, and its energy is corrected to the usual mesh by the change that r²SCAN shows between the two. In HSE06, where we tested it, that leaves an error of about 2 meV per atom in an insulator, and up to 20 in a metal. Where both functionals give a crystal no moments and a gap of over 0.15 eV, and r²SCAN shows that the coarser mesh displaces its structure, that is corrected in the same way."}, "structure": {"cell": {"a": 12.276, "b": 5.683, "c": 7.044}, "sites": [["Ba", "4c", 0.1004, 0.25, 0.0768], ["Y", "4c", 0.208, 0.25, 0.6201], ["Y", "4c", 0.4257, 0.25, 0.899], ["Zn", "4c", 0.3497, 0.25, 0.309], ["O", "4c", 0.3992, 0.25, 0.5738], ["O", "8d", 0.066, 0.5032, 0.6656], ["O", "8d", 0.2251, 0.4981, 0.3579]], "relaxed_in": "r²SCAN0", "starting_structure": "a measured one from the Crystallography Open Database", "before_relaxation": {"space_group": "Pnma", "cell": {"a": 12.324, "b": 5.706, "c": 7.068}, "sites": [["Ba", "4c", 0.0996, 0.25, 0.0767], ["Y", "4c", 0.2063, 0.25, 0.622], ["Y", "4c", 0.4266, 0.25, 0.8956], ["Zn", "4c", 0.3495, 0.25, 0.3058], ["O", "4c", 0.394, 0.25, 0.575], ["O", "8d", 0.063, 0.513, 0.667], ["O", "8d", 0.243, 0.52, 0.355]]}}, "values": {"volume_Å3_per_atom": 13.65, "density_g_per_cm3": 6.23, "formation_energy_eV_per_atom": -3.205, "band_gap_eV": 5.83, "least_direct_gap_eV": 5.83, "magnetic_order": "none"}, "measured": ["Measured at an unlisted temperature: a = 12.324 Å, b = 5.706 Å and c = 7.068 Å (Michel and Raveau, Journal of Solid State Chemistry, 1983; COD 1001250). The relaxed volume is 1.1% smaller. In the measured cell, the relaxed fractional coordinates put every atom within 0.26 Å of its measured place."], "notes_on_the_results": {"notes": ["Relaxed BaY₂ZnO₅: space group Pnma, 36 atoms in the primitive cell, 13.65 Å³ per atom, 6.23 g/cm³", "Neighbours: Ba has 11 O at 2.69 to 3.26 Å and 1 Zn at 3.18 Å. Y1 and Y2 have 7 O at 2.28 to 2.37 Å and 1 Zn at 2.80 to 3.04 Å. Zn has 5 O (1 at 1.96, 2 at 2.01 and 2 at 2.11 Å) and 2 Y at 2.80 and 3.04 Å [ZnO₅ square pyramid]. O1 has 1 Zn at 1.96 Å, 2 Y at 2.31 and 2.37 Å and 3 Ba (1 at 2.69 and 2 at 2.84 Å). O2 and O3 have 1 Zn at 2.01 to 2.11 Å, 3 Y at 2.28 to 2.36 Å and 2 Ba at 2.87 to 3.26 Å. The shortest Y–Y distance is 3.32 Å, Ba–Y 3.48 Å and Ba–Ba 3.91 Å.", "DFT ends in this structure both from the starting structure and from a learned potential's guess.", "Formation energy: −3.205 eV per atom, from bcc Ba (space group Im-3m), hcp Y (space group P6_3/mmc, antiferromagnetic in the lowest state that our search found in r²SCAN0, unlike the real metal), hcp Zn (space group P6_3/mmc) and O₂ molecules.", "Magnetism: no moments.", "r²SCAN had relaxed the crystal to 13.83 Å³ per atom.", "Band gap (r²SCAN0): 5.83 eV, direct, at Γ. On this structure r²SCAN's gap is 3.69 eV, and direct."]}, "run_times": {"this_calculation": ["The learned potential PET-MAD, first guess at the structure, which DFT may not use (36 atoms): 11 s on 4 vCPUs (Intel Xeon).", "r²SCAN single point, 4 runs (36 atoms): from 10 s (80 k-points) to 22 s (24 k-points, spin-polarised) on 16 vCPUs, summing to 73 s.", "r²SCAN single point (36 atoms, 8 k-points): 8 s on 4 vCPUs (AMD EPYC).", "r²SCAN relaxation, 2 runs (36 atoms): 10 s (18 k-points, 6 steps) and 20 s (24 k-points, 5 steps) on 16 vCPUs.", "r²SCAN0 relaxation (36 atoms, 8 k-points, 5 steps): 54 s on 16 vCPUs (AMD EPYC).", "r²SCAN single point with band energies, 3 runs (36 atoms, 24 k-points): from 18 s (bands at 58 k-points) to 18 s (bands at 12 k-points) on 16 vCPUs, summing to 54 s.", "r²SCAN single point with band energies (36 atoms, 24 k-points, bands at 6 k-points): 16 s on 4 vCPUs (AMD EPYC).", "r²SCAN0 single point with band energies (36 atoms, 18 k-points, bands at 3 k-points): 39 s on 16 vCPUs (AMD EPYC).", "Together these used 69 vCPU-minutes."]}}